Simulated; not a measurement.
{"fragment": "Al(Me-amd)(CH3)", "formula": "AlC5H12N2", "abbreviations": {"Me-amd": "N,N'-dimethylacetamidinate, C4H9N2"}, "face": "CoAl(110)", "about": "Part of a network of reactions for the thermal atomic layer deposition of CoAl on itself. The slab was cut from the crystal at rev-vdW-DF2's lattice (a = 2.839 Å), and is 6.2 Å thick, with its lowest 50% of atoms held and Al and Co outermost. It's the face that NiAl and RhAl have lowest in rev-vdW-DF2, and its surface energy is 5% above that of CoAl's own lowest, (210), at the middle of the film's range of chemical potentials. In rev-vdW-DF2's tests of this slab with Cl, CO and an adatom, a finer k-mesh than the energies' moved an energy of adsorption by up to 0.02 eV (0.8%), a wider cell (where the site was the same) by 0.006 eV (0.3%), and more held layers by 0.04 eV (1.9%), where the percentages are of those energies' mean size. The clean slab has no moment in rev-vdW-DF2, but r²SCAN+rVV10 has a magnetic state that is 41 meV an atom lower, which isn't used.", "method": "Plane-wave PAW DFT. rev-vdW-DF2 made the structures and vibrations, from starts that learned potentials proposed, and r²SCAN+rVV10, optB88-vdW and RPBE are single points on those structures. optB88-vdW is close kin to rev-vdW-DF2, so their agreement shows little, and RPBE has no dispersion, so it binds large fragments too weakly. A star marks what is adsorbed. Each fragment is alone in its cell on a clean face, where a film that grows is crowded and rough. Energies are electronic, with no zero-point energy unless they say so. The slab is Al32Co32, with its lowest 32 atoms held, in a cell of 0.91 nm² by 25 Å, with a dipole correction. Its k-mesh is 2×2 shifted for structures and 3×3 shifted for energies, which are extrapolated from a Gaussian smearing of 0.2 eV. Each energy had a search for lower electronic states. rev-vdW-DF2's also tested for a magnet, and the other methods have spin only where it found one. Free molecules and solids were relaxed in rev-vdW-DF2 too, in cells and meshes of their own, and each method has one cutoff for them and the slab. Atoms count as bonded within 1.22 times the sum of their covalent radii plus 0.1 Å, and hollows of different stacking aren't told apart. Wavenumbers are with the slab held still, so by the reduced mass the stretch of a bond to one of its atoms is too low, by up to about half where that atom is much the lighter.", "search": "The learned potential PET-MAD relaxed 112 starts, which were made by docking it at random sites. It then tried 96 changes to the lowest. Another learned potential relaxed 144 more starts. DFT relaxed 5 of the proposed structures.", "known_errors": ["Against 9 binding energies of H, O and small molecules on Ru, Rh and Ir, derived from measurements, the mean absolute error was 0.33 eV (29% of the mean size) in rev-vdW-DF2, 0.49 (43%) in r²SCAN+rVV10, 0.33 (29%) in optB88-vdW and 0.29 (25%) in RPBE. In rev-vdW-DF2, all of them were too strong. RPBE's error is mostly that of NH₃ and two alkanes, which it binds too weakly or not at all. In rev-vdW-DF2, 7 differences between them of over 0.2 eV (0.61 on average) were 25% off, and 100% had the right sign. So rev-vdW-DF2 missed our pass mark (0.2 eV and 25%, with differences under 50% off and 85% right in sign). Trends between faces are barely tested. No measured case had a halogen, a precursor or a large ligand, or was on Mo or a compound.", "In all 26 whole reactions that were checked against tabulated enthalpies (of metal halides, carbonyls and RuO₄), all four methods put the way from the gaseous precursor to the film too far uphill, by a mean 1.6 to 1.9 eV a molecule (47% to 57% of the mean size). Their spread doesn't show this error, and how it's shared among the steps is unknown.", "A random 75 early fragments were searched again, about three times as hard and from another seed. In rev-vdW-DF2 that found a state over 0.1 eV lower (3% of a mean formation energy) in 6 of them, by at most 0.8 eV. The larger ones among them had had about 50 to 65 starts on PET-MAD, where later ones have 112."], "first_starts_that_became_something_else_on_PET-MAD": {"Al(Me-amd)* + CH3*": 6}, "formation_energy_eV": {"reaction": "Al(solid) + 5 CH4(g) + 2 NH3(g) → Al(Me-amd)(CH3)* + 7 H2(g)", "rev-vdW-DF2": 2.13, "r²SCAN+rVV10": 2.52, "optB88-vdW": 1.86, "RPBE": 4.51, "range": "2.65 eV, 96% of their mean size (0.66 eV without RPBE)", "signs": "agree"}, "in_rev-vdW-DF2": {"bonded": "Al to 2 Al and 2 Co; N to 1 Co", "bonds_to_the_slab_Å": {"Al1–Co(s)": [2.35, 2.87], "Al1–Al(s)": [2.96, 3.03], "N16–Co(s)": [2.18]}, "own_bonds_Å": {"Al1–C2": 1.98, "Al1–N10": 2.01, "C6–N10": 1.45, "Al1–C11": 2.44, "N10–C11": 1.32, "C11–C12": 1.49, "Al1–N16": 2.03, "C11–N16": 1.38, "N16–C17": 1.47}, "bader_charge_e": 0.56, "bader_charges_e": {"Al1": 2.15, "C2": -0.68, "C6": 0.34, "N10": -1.37, "C11": 0.94, "C12": -0.0, "N16": -1.26, "C17": 0.31}, "work_function_eV": {"clean": 5.0, "with_it": 3.79}, "d_band_centre_of_the_bonded_atoms_when_clean_eV": -0.72, "largest_move_of_a_slab_atom_Å": 0.24, "wavenumbers_cm-1": "40 55 63 87 91 98 113 121 129 133 170 185 246 258 265 288 323 330 399 525 560 592 610 634 654 784 931 995 1029 1083 1098 1112 1136 1156 1170 1304 1341 1388 1393 1400 1404 1409 1423 1424 1433 1440 1447 1539 2885 2906 2910 2932 2943 2968 2974 2987 2988 2994 3000 3042", "poses_and_their_eV_above_it_on_the_structures_mesh": [["Al to 2 Al and 2 Co; N to 1 Co", 0.0], ["Al to 2 Al and 1 Co; N to 1 Al", 0.03], ["Al to 2 Al and 2 Co; N to 1 Co; N to 1 Al", 0.04], ["Al to 2 Al and 1 Co; N to 1 Co; C to 1 Co; N to 1 Al", 0.05], ["Al to 2 Al and 2 Co; N to 1 Al and 1 Co", 0.06]], "structure_Å": "Al1 0.00 0.00 2.04; C2 -1.23 -0.05 3.58; H3 -0.74 0.27 4.52; H4 -2.10 0.61 3.41; H5 -1.63 -1.07 3.73; C6 2.69 -1.46 3.26; H7 2.63 -1.48 4.37; H8 3.74 -1.34 2.96; H9 2.34 -2.42 2.87; N10 1.84 -0.40 2.73; C11 2.15 0.87 2.80; C12 3.36 1.43 3.47; H13 3.26 1.34 4.57; H14 4.25 0.85 3.18; H15 3.52 2.48 3.21; N16 1.16 1.65 2.22; C17 0.91 2.94 2.88; H18 0.87 2.81 3.98; H19 -0.07 3.31 2.56; H20 1.66 3.70 2.63; Al(s) -1.36 1.70 -0.07; Al(s) 1.98 -0.66 -0.07; Co(s) 1.14 1.70 0.04; Co(s) -0.49 -0.61 -0.17"}, "run_times": ["a search for a fragment's poses with the learned potential PET-MAD (84 atoms): 1,103 s on 16 vCPUs (Intel Xeon).", "relaxations with a learned potential, and not DFT (84 atoms): 29 s on one shared H100.", "rev-vdW-DF2 relaxation of a slab, 6 runs (64 to 84 atoms): 17 to 315 s each on 16 vCPUs (AMD EPYC, Intel Xeon).", "rev-vdW-DF2 single point on a slab, with a search for lower electronic states, 4 runs (64 to 84 atoms): 11 to 586 s each on 16 vCPUs (AMD EPYC, Intel Xeon).", "r²SCAN+rVV10 single point on a slab, with a search for lower electronic states, 2 runs (64 to 84 atoms): 66 to 83 s each on 16 vCPUs (AMD EPYC).", "optB88-vdW single point on a slab, with a search for lower electronic states, 2 runs (64 to 84 atoms): 23 to 159 s each on 16 vCPUs (AMD EPYC, Intel Xeon).", "RPBE single point on a slab, with a search for lower electronic states, 2 runs (64 to 84 atoms): 18 to 26 s each on 16 vCPUs (AMD EPYC).", "rev-vdW-DF2 force constants of an adsorbate by finite differences in the DFT code, 4 runs (84 atoms): 253 to 601 s each on 16 vCPUs (AMD EPYC, Intel Xeon)."]}